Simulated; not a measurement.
{"material": "amorphous Al₀.₉Sr₀.₁O₁.₄₅ on 4H-SiC", "family": "amorphous insulators on GaN and silicon carbide", "design": {"channel": "4H-SiC", "host": "Al", "guest": "Sr", "share": 0.1, "nitrogen": 0}, "what": "band alignment of amorphous Al₀.₉Sr₀.₁O₁.₄₅ on 4H-SiC(0001)", "method": "The line-up is the mean of 10 stacks in r²SCAN, and the insulator's edges are the median of 6 vibrating cells in dielectric-dependent PBE0. All were quenched with the learned potential PET-MAD. The channel's edges are HSE06's, with spin–orbit coupling. The code is our DFT code, but for the channel's lattice and spin–orbit shift and the permittivity, which are VASP's. The interfaces are abrupt, with no interlayer. A stack has a gap if r²SCAN gives it over 0.3 eV at its one k-point. The others are averaged in, and the barriers are unsound if they are the majority. VASP is version 6.6.1, in our patched build r9 for the channel, and our patched build r10 for the permittivity. Stacks and cells of the glass are tested by their structures, with limits of our own, and those that fail are left out of the means. A stack fails if no chain of bonds leads through its insulator, if it holds a molecule of N₂, or if it partly crystallised. A cell of the glass fails for either of the last two reasons, and also counts as partly crystallised if neighbouring cations' bond-order vectors q₆ overlap by over 0.5 on average. One with a bond between two anions is also run in r²SCAN on 2×2×2 k-points, and fails unless it has a gap of at least 0.5 eV there. Any that fail several tests are counted under only one. The method's own check against measurements was made without these tests. PET-MAD gives forces in two ways, as the gradient of its energy and by a quicker direct prediction, which needn't agree with it. The glass alone was quenched with the gradient. The stacks, and the glasses in the method's own check against measurements, were quenched with the direct forces. On average, the middles of the stacks' films are 91% as dense as the glass. The optical permittivity is from r²SCAN in VASP.", "check_against_measurements": {"summary": "Barriers for holes were compared with 18 photoemission values from three groups, mostly of simple oxides on GaN. A change of insulator within one group's values was 0.63 eV off, against 1.03 eV for predicting no change, but among the metal oxides alone it was hardly better than predicting no change. Barriers for electrons failed the same check (1.6 eV off, no better than no change), and oxynitrides, the interface's own dipole and the other properties are unchecked.", "properties": {"barrier for holes": {"bar": "missed, with an error in a change of 0.63 eV, where 0.5 was allowed and predicting no change gives 1.03", "least_change_taken_as_resolved": "0.65 eV"}}, "failed": {"barrier for electrons": "an error in a change of 1.63 eV, against a bar of 0.50 and 1.60 for predicting no change"}}, "known_limit": "Against 12 measured cases on GaN and SiC, ten of this method's conduction edges were within about 0.8 eV, as often high as low. MgO's was about 3 eV too low, and that of an oxide of Al and Ti 1.5 eV too high. So a change in the barrier for electrons between insulators was no better than predicting none.", "caveats": ["By our own rule, a cell is partly crystallised if its cations' strongest Bragg peak is over half a perfect crystal's. Glassy ones have 0.15 to 0.4 of it, and some lie between.", "The hybrid's gaps of these glasses can miss those of real films by about 2 eV either way. Silica's is 9.9 eV against a measured 8.9 (Afanas'ev and Stesmans, 2000), and MgO's barriers on GaN are 2.3 eV for holes and 0.1 for electrons, against a measured 1.2 and 2.8 (Supardan and colleagues, 2019)."], "against_photoemission": "This very pair wasn't compared. In the check's Al₂O₃ on 4H-SiC, the insulator's conduction edge over the channel's valence edge is 0.82 eV below one group's measured value, and the barrier for holes is 0.71 eV above one group's measured value. This design may miss by another amount.", "percent_of_stacks_with_a_gap": 100.0, "channel_gap_ev": 3.137, "values": {"electron_barrier_ev": 0.562, "hole_barrier_ev": 3.454, "insulator_gap_ev": 7.154, "density_g_cm3": 3.064, "optical_permittivity": 2.66}, "standard_errors_of_sampling": {"electron_barrier_ev": 0.126, "hole_barrier_ev": 0.143, "insulator_gap_ev": 0.063, "density_g_cm3": 0.054, "optical_permittivity": 0.035}, "tests_of_the_structures": {"stacks": {"calculated": 10, "passed": 10}, "cells_of_the_glass": {"calculated": 6, "passed": 6}}, "definitions": "The barrier for holes is the channel's valence edge less the insulator's, and that for electrons is the insulator's conduction edge less the channel's. By our own rule, the glass's valence edge passes over one filled level for every 20 anions, which in oxides usually puts it 0.2 to 0.7 eV under the highest, and with nitrogen can put it further. Its conduction edge passes over up to as many empty levels that are spread over fewer than ten atoms.", "run_times": ["r²SCAN and HSE06 on the channel's crystal in our DFT code (8 atoms): 8 s on 16 vCPUs (Intel Xeon).", "melt and quench of the insulator on the channel with PET-MAD, 10 runs (295 atoms): 762 to 1,930 s each on 16 vCPUs (AMD EPYC, Intel Xeon).", "r²SCAN relaxation of the stack in our DFT code, 10 runs (391 atoms): 172 to 510 s each on 16 vCPUs (AMD EPYC, Intel Xeon).", "melt, quench and vibrations of the glass with PET-MAD, on its energy's gradient, 6 runs (120 atoms): 3,683 to 3,813 s each on 4 vCPUs (AMD EPYC).", "r²SCAN relaxation of the glass in our DFT code, 6 runs (120 atoms): 91 to 469 s each on 16 vCPUs (AMD EPYC, Intel Xeon).", "levels of the glass in our DFT code, once with HSE06 and twice with dielectric-dependent PBE0, 6 runs (120 atoms): 153 to 472 s each on 16 vCPUs (AMD EPYC, Intel Xeon)."]}